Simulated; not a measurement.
{"formula": "PdAg5Au6", "space_group": "C2/m", "property": "relaxed structure and formation energy", "method": {"name": "r²SCAN", "program": "dft", "known_error": "On alloys and other crystals with few anions or none in our tests, it missed measured formation enthalpies by 0.05 eV per atom and volumes by 1.5% on average. Its competing phases and elements may have used any of our builds. Put on one zero, their energies agreed within 0.13 meV per atom in nine of ten, but about one magnetic run in fifty ended in another state."}, "notes": ["A learned potential took the relaxation's first steps, and DFT finished it. No distortion of lower symmetry was looked for, except any that an order of spins or orbitals brings, so the crystal may be unstable against one.", "The values with spin–orbit coupling rest on a further run, with no atom moved. All the others leave it out.", "The hull is built from a list of measured and predicted phases of these elements, in the same method. Most of those were relaxed by a learned potential and then loosely by DFT, which in a few left the potential's cell as it was.", "In our tests the cohesive energies of 22 transition metals missed by 0.4 eV per atom on average, and a compound carries its elements' errors in proportion.", "The states at the Fermi level are averaged over about 0.1 eV.", "A label such as Ag1 counts that element's sites, in the structure's order.", "The formation energy is relative to fcc Pd (ferromagnetic in r²SCAN, unlike the real metal; the moments lower that metal by about 10 meV per Pd atom), fcc Ag and fcc Au.", "Our list of phases has no other structure of this formula, so none was compared."], "values": {"formation_energy_eV_per_atom": -0.075, "energy_above_hull_meV_per_atom": 18, "cohesive_energy_eV_per_atom": 3.32, "band_gap_eV": 0.0, "states_at_fermi_level_per_eV_per_atom": 0.26, "unenhanced_sommerfeld_coefficient_mJ_per_K2_per_mol_of_atoms": 0.62, "density_g_per_cm3": 14.74, "volume_Å3_per_atom": 17.16, "magnetic_order": "none", "formation_energy_with_spin_orbit_eV_per_atom": -0.077, "band_gap_with_spin_orbit_eV": 0.0, "states_at_fermi_level_with_spin_orbit_per_eV_per_atom": 0.26, "dimensions_of_bonding": 3, "is_polar": false, "nearest_neighbours_Å": {"Ag–Au": 2.87, "Au–Au": 2.87, "Pd–Au": 2.87, "Ag–Ag": 2.88}, "neighbours": {"Pd": "6 Au (4 at 2.87 and 2 at 2.88 Å) and 6 Ag at 2.89 Å [cuboctahedron]", "Ag1": "6 Au (4 at 2.90 and 2 at 2.93 Å) and 6 Ag (4 at 2.90 and 2 at 2.91 Å) [cuboctahedron]", "Ag2": "6 Au (2 at 2.87, 2 at 2.90 and 2 at 2.92 Å), 1 Pd at 2.89 Å and 5 Ag (2 at 2.89, 2 at 2.90 and 1 at 2.94 Å) [cuboctahedron]", "Ag3": "4 Ag (1 at 2.88, 2 at 2.89 and 1 at 2.91 Å), 6 Au (2 at 2.88, 2 at 2.89 and 2 at 2.91 Å) and 2 Pd at 2.89 Å [cuboctahedron]", "Au1": "6 Au (2 at 2.87 and 4 at 2.91 Å), 5 Ag (2 at 2.88, 2 at 2.90 and 1 at 2.93 Å) and 1 Pd at 2.88 Å [cuboctahedron]", "Au2": "5 Ag at 2.87 to 2.92 Å, 1 Pd at 2.87 Å and 6 Au (1 at 2.87, 2 at 2.89 and 3 at 2.91 Å) [cuboctahedron]"}, "lowest_mixture_of_other_formulas": [{"formula": "AgAu", "space_group": "P4/mmm", "share_of_atoms": 0.667, "formation_energy_eV_per_atom": -0.079, "structure_is_by_analogy": true}, {"formula": "PdAgAu2", "space_group": "P4/mmm", "share_of_atoms": 0.333, "formation_energy_eV_per_atom": -0.122, "structure_is_from": "Alexandria"}], "energy_above_that_mixture_meV_per_atom": 18}, "structure": {"cell": {"a": 9.612, "b": 8.709, "c": 5.004, "beta": 100.58}, "sites": [["Pd", "2a", 0, 0, 0], ["Ag", "2d", 0, 0.5, 0.5], ["Ag", "4g", 0, 0.3314, 0], ["Ag", "4h", 0, 0.1655, 0.5], ["Au", "4i", 0.249, 0, 0.7548], ["Au", "8j", 0.2481, 0.1657, 0.2506]], "relaxed_in": "r²SCAN", "before_relaxation": {"source": "a calculated one from the Alexandria database", "space_group": "C2/m", "cell": {"a": 9.702, "b": 8.745, "c": 5.085, "beta": 100.13}, "sites": [["Pd", "2a", 0, 0, 0], ["Ag", "2d", 0, 0.5, 0.5], ["Ag", "4g", 0, 0.3315, 0], ["Ag", "4h", 0, 0.1656, 0.5], ["Au", "4i", 0.2489, 0, 0.7545], ["Au", "8j", 0.2479, 0.1657, 0.2504]]}}, "notes_on_the_results": {"notes": ["No lower state came from starting with parallel spins."]}, "run_times": {"relaxation_and_ground_state": ["The learned potential PET-MAD, first guess at the structure, which DFT may not use (12 atoms): 18 s on 4 vCPUs (AMD EPYC).", "r²SCAN single point, 2 runs (12 atoms): 22 s (144 k-points, light settings) and 27 s (48 k-points, spin-polarised) on 4 vCPUs (Intel Xeon).", "r²SCAN single point, 3 runs (12 atoms): from 6 s (144 k-points, spin-polarised, light settings) to 40 s (500 k-points) on 16 vCPUs, summing to 62 s.", "r²SCAN relaxation, 2 runs (12 atoms): 19 s (196 k-points, 6 steps) and 26 s (500 k-points, 5 steps) on 16 vCPUs (Intel Xeon).", "r²SCAN single point with band energies (12 atoms, 252 k-points, bands at 326 k-points): 28 s on 16 vCPUs (Intel Xeon).", "r²SCAN single point with density of states (12 atoms, 90 k-points, 720-point k-mesh for the density of states): 10 s on 16 vCPUs (AMD EPYC).", "r²SCAN+SOC single point with density of states (12 atoms, 90 k-points, 720-point k-mesh for the density of states): 36 s on 16 vCPUs (AMD EPYC).", "Together these used 53 vCPU-minutes."]}}